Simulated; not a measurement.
{"formula": "Y8SbAs3Te4", "space_group": "R-3m", "property": "plasma frequency and Fermi velocity", "method": {"name": "r²SCAN+rVV10", "program": "The DFT code and BoltzTraP2 26.3.1", "known_error": "In our tests on 28 metals, its plasma frequencies missed the measured ones by 13% in the median and were mostly too high, most of all in the magnets Fe and FeSn, at 1.7 and 2.6 times the measured."}, "notes": ["BoltzTraP2 interpolated the bands from 3009 irreducible k-points. The sums over the Fermi surface are at 300 K, without spin–orbit coupling. The plasma frequency is Drude's, unscreened. All electrons are taken to have one mean free path λ, which isn't calculated. Correlations that make electrons heavier are left out."], "structure": {"cell": {"a": 8.46, "c": 21.181}, "sites": [["Y", "6c", 0, 0, 0.2609], ["Y", "18h", 0.1609, 0.8391, 0.5922], ["Sb", "3a", 0, 0, 0], ["As", "9e", 0.5, 0, 0], ["Te", "3b", 0, 0, 0.5], ["Te", "9d", 0.5, 0, 0.5]], "relaxed_in": "r²SCAN+rVV10", "starting_structure": "a calculated one from the Alexandria database"}, "values": {"plasma_frequency_eV": 3.49, "rms_fermi_velocity_1e5_m_per_s": 5.97, "resistivity_times_mean_free_path_1e-16_ohm_m2": 25.4, "lowest_plasma_frequency_eV": 2.82, "highest_plasma_frequency_eV": 3.78, "resistivity_times_mean_free_path_along_best_axis_1e-16_ohm_m2": 21.8, "resistivity_times_mean_free_path_along_worst_axis_1e-16_ohm_m2": 37.9}, "ground_state": {"method": "r²SCAN+rVV10", "program": "dft", "energy_above_hull_meV_per_atom": 19, "magnetic_order": "none"}, "notes_on_the_results": {"notes": ["The plasma frequency is 3.78 eV in the ab plane and 2.82 along c, with a root mean square of 3.49. On their own k-mesh, these sums have 0.36 states per eV and atom at the Fermi level.", "The resistivity times λ is 21.8 × 10⁻¹⁶ Ω m² in the ab plane and 37.9 along c, with a harmonic mean of 25.4."]}, "run_times": {"this_property": ["r²SCAN+rVV10 single point with band energies, 13 runs (16 atoms, 5×5×5 k-mesh): from 11 s (bands at 65 k-points) to 3.0 min (bands at 1,003 k-points) on 16 vCPUs, summing to 12 min.", "BoltzTraP2, band interpolation and Boltzmann transport, 6 runs (16 atoms, 6 bands): from 4 s (32 irreducible k-points) to 84 s (3,009 irreducible k-points) on 4 vCPUs (AMD EPYC), summing to 1.9 min.", "Together these used 3.4 vCPU-hours."]}}